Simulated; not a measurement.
{"formula": "NaLuPd6O8", "space_group": "Pm-3", "property": "dilute substitutional solute", "of": {"solute": "Al"}, "method": {"name": "r²SCAN supercell, relaxed in a fixed cell and corrected for its strain", "program": "dft", "known_error": "In pure non-magnetic metals, plain r²SCAN missed 22 measured heats of solution by 0.13 eV on average and up to 0.5, 32 changes of volume by 0.6 Å³ and up to 3.8, with transition metals' the worst, and 18 bindings with a vacancy by 0.07 eV and up to 0.2, and all three heats at saturation were 0.3 to 0.7 eV too high; no compound was checked."}, "notes": ["One atom of Al took the place of one of Pd or Lu or Na or O in a supercell of 64 atoms that repeats every 9.9 Å, and the atoms were relaxed in the fixed cell. Each of four unlike sites was calculated."], "caution": "Some of these results are doubtful; see the notes after them.", "values": {"replaces": "Pd", "heat_of_solution_from_its_element_eV": -4.36, "chemical_potential_of_the_replaced_atom_for_that_heat_from_its_element_eV": -0.17, "heat_of_solution_at_saturation_eV": 2.29, "change_of_volume_Å3_per_solute_atom": -4.0}, "structure": {"cell": {"a": 5.743}, "sites": [["Na", "1a", 0, 0, 0], ["Lu", "1b", 0.5, 0.5, 0.5], ["Pd", "6f", 0.2501, 0, 0.5], ["O", "8i", 0.2615, 0.2615, 0.2615]], "relaxed_in": "r²SCAN", "starting_structure": "a calculated one from the Materials Project"}, "ground_state": {"method": "r²SCAN", "program": "dft", "energy_above_hull_meV_per_atom": 0, "magnetic_order": "none"}, "notes_on_the_results": {"notes": ["Its heat of solution on Pd is −4.36 eV, counted from fcc Al (space group Fm-3m), so dissolving it gives off heat. That is for the growth of the host that favours the solute most, with a chemical potential, counted from the element at 0 K, of −0.17 eV for Pd, in equilibrium with O₂ gas at 1000 K and 1 bar, solid Lu₂O₃ from the Materials Project and solid NaPd₃O₄ from the Materials Project. The heat would be −4.33 eV on Lu, −2.11 eV on Na and 3.29 eV on O, in the growth that favours each. So those differences needn't be site preferences. The Al prefers the site of Pd to that of Lu by 0.31 eV where the host is grown poorest in Pd, the site of Lu to that of Pd by 0.07 eV where it is poorest in Lu, the site of Pd to that of Lu by 0.22 eV where it is poorest in Na, and the site of Pd to that of Lu by 0.45 eV where it is poorest in O. At saturation the heat on Pd is 2.29 eV, with chemical potentials, counted from the elements at 0 K, of −6.48 eV for Al and 0.00 eV for Pd, in equilibrium with elemental Pd, solid NaPd₃O₄ from the Materials Project and solid Lu₃Al₅O₁₂ from the Materials Project. The higher the heat at saturation, the less dissolves.", "With the Al on Pd, relaxing moves the nearest atoms: 4 O by 0.15 Å inwards. The Al ends 0.05 Å off the site, and as nearest neighbours has 4 O at 1.88 Å. By the cell's stress and the host's bulk modulus, each atom of Al would shrink the crystal by 4.0 Å³, or 33% of a mean atom's volume. This state has no moments, and no run started with one on the solute.", "On Lu the Al would change the volume by −5.2 Å³, and has 8 O at 1.89 to 2.73 Å. On Na it would change the volume by +6.6 Å³, ends 0.74 Å off the site, and has 4 O at 1.85 Å. On O it would change the volume by +15.8 Å³, and has 3 Pd at 2.18 Å, 1 Na at 2.62 Å, 3 O at 2.80 Å and 1 Lu at 2.95 Å.", "No site between the atoms was calculated. Each cell was relaxed again after the Al had been pushed 0.3 Å off its place, so that no symmetry could hold it. That lowered the cell's energy by 0.39 eV for the lone Al on Lu and 1.33 eV for the lone Al on Na, and the results above are for those forms. A lower form may still have been missed. Zero-point motion and the entropy of vibrations are left out.", "Only the neutral solute was calculated. The host's bands only touch or overlap slightly, so the real crystal may have a gap, and a charged solute may then cost less.", "The remaining notes are on the crystal's structure and ground state.", "The ground state's bands, in r²SCAN, touch or overlap only slightly, and that functional can close a real gap."]}, "run_times": {"this_property": ["Choice of a supercell: 3 s on 16 vCPUs (AMD EPYC).", "r²SCAN single point, 15 runs: from 11 s (16 atoms, 864 k-points) to 12 min (64 atoms, 6×6×6 k-mesh) on 16 vCPUs (Intel Xeon), summing to 46 min.", "r²SCAN relaxation in a fixed cell, 14 runs (64 atoms, 3×3×3 k-mesh): from 13 s (4 steps) to 4.8 min (9 steps) on 16 vCPUs (Intel Xeon), summing to 22 min.", "Together these used 18 vCPU-hours.", "Its runs, timed or not, include those on the perfect crystal, but not any shared ones behind its elements' energies and its competing phases."]}}